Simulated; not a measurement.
{"formula": "Mn3In2Sb3O14", "space_group": "C2/m", "property": "electric field gradients and quadrupole couplings", "method": {"name": "r²SCAN+U (U = 1.7 eV on Mn)", "program": "dft", "known_error": "In our tests on 74 crystals, none a known magnet or with a U, 83 quadrupole couplings lay typically 10% from the measured ones, but small ones can be far off, and in four salts with nearly degenerate d orbitals Fe's Mössbauer splittings were mostly 1.6 to 3 times too large."}, "notes": ["The gradients are for atoms at rest. Vzz is the tensor's principal value of largest size. A coupling is the size of eQVzz/h, for the isotope's tabulated quadrupole moment Q (Stone, IAEA, INDC(NDS)-0833, 2021). A site's number counts its element's sites in the structure's order.", "Spin–orbit coupling is left out, which can move the gradients at and beside In and Sb. In our tests it moved some heavy elements' by next to nothing, and Bi's in Bi₂Se₃ by over half.", "The gradients are those of the magnetic state, whose order, uneven filling of the orbitals or slight distortion can give a site a gradient or an asymmetry that the structure's symmetry forbids. Where it makes a site's atoms differ, the largest is given. An NQR line leaves out the hyperfine field of that order, which would split it.", "The remaining notes are on the crystal's structure and ground state.", "In our tests on oxides of divalent Mn or Ni, the gap in r²SCAN with a U was mostly too narrow, by up to 1.8 eV.", "r²SCAN+U can choose the wrong magnetic order, or give one to a crystal that really has none."], "caution": "Some of these results are doubtful; see the notes after them.", "structure": {"cell": {"a": 12.165, "b": 7.097, "c": 7.252, "beta": 124.18}, "sites": [["Mn", "2a", 0, 0, 0], ["Mn", "2b", 0, 0.5, 0], ["Mn", "2c", 0, 0, 0.5], ["In", "4f", 0.25, 0.25, 0.5], ["Sb", "2d", 0, 0.5, 0.5], ["Sb", "4e", 0.25, 0.25, 0], ["O", "4i", 0.1271, 0, 0.3815], ["O", "4i", 0.1701, 0, 0.9372], ["O", "4i", 0.4034, 0, 0.6392], ["O", "8j", 0.119, 0.289, 0.6782], ["O", "8j", 0.1285, 0.3009, 0.0901]], "relaxed_in": "r²SCAN+U (U = 1.7 eV on Mn)", "starting_structure": "a calculated one from the Materials Project"}, "values": {"sites": {"Mn1": {"Vzz_1e21_V_per_m2": -2.85, "asymmetry": 0.9, "isotope": "55Mn", "quadrupole_coupling_size_MHz": 22.7, "highest_NQR_line_MHz": 6.11}, "Mn2": {"Vzz_1e21_V_per_m2": -3.87, "asymmetry": 0.57, "isotope": "55Mn", "quadrupole_coupling_size_MHz": 30.8, "highest_NQR_line_MHz": 8.76}, "Mn3": {"Vzz_1e21_V_per_m2": -7.83, "asymmetry": 0.4, "isotope": "55Mn", "quadrupole_coupling_size_MHz": 62.5, "highest_NQR_line_MHz": 18.2}, "In": {"Vzz_1e21_V_per_m2": -16.8, "asymmetry": 0.62, "isotope": "115In", "quadrupole_coupling_size_MHz": 313, "highest_NQR_line_MHz": 50.5}, "Sb1": {"Vzz_1e21_V_per_m2": -14.3, "asymmetry": 0.28, "Vzz_axis": "towards a neighbouring O", "isotope": "121Sb", "quadrupole_coupling_size_MHz": 188, "highest_NQR_line_MHz": 55.5}, "Sb2": {"Vzz_1e21_V_per_m2": -7.01, "asymmetry": 0.83, "Vzz_axis": "towards a neighbouring O", "isotope": "121Sb", "quadrupole_coupling_size_MHz": 92.0, "highest_NQR_line_MHz": 25.0}, "O1": {"Vzz_1e21_V_per_m2": 5.01, "asymmetry": 0.59, "isotope": "17O", "quadrupole_coupling_size_MHz": 3.1, "highest_NQR_line_MHz": 0.878}, "O2": {"Vzz_1e21_V_per_m2": -7.98, "asymmetry": 0.95, "isotope": "17O", "quadrupole_coupling_size_MHz": 4.94, "highest_NQR_line_MHz": 1.32}, "O3": {"Vzz_1e21_V_per_m2": 6.59, "asymmetry": 0.2, "isotope": "17O", "quadrupole_coupling_size_MHz": 4.08, "highest_NQR_line_MHz": 1.22}, "O4": {"Vzz_1e21_V_per_m2": -7.42, "asymmetry": 0.98, "isotope": "17O", "quadrupole_coupling_size_MHz": 4.59, "highest_NQR_line_MHz": 1.22}, "O5": {"Vzz_1e21_V_per_m2": -7.25, "asymmetry": 0.98, "isotope": "17O", "quadrupole_coupling_size_MHz": 4.49, "highest_NQR_line_MHz": 1.19}}}, "ground_state": {"method": "r²SCAN+U", "program": "dft", "energy_above_hull_meV_per_atom": 40, "magnetic_order": "ferrimagnetic", "kind_of_order_is_decided_in_this_method": false}, "notes_on_the_results": {"notes": ["By Löwdin's projections, Sb1's p orbital along the axis of Vzz holds 0.60 electrons, and the two across it 0.59 each on average; Sb2's p orbital along the axis of Vzz holds 0.59 electrons, and the two across it 0.59 each on average. These counts move charge from anions to cations, so they compare only between sites with like neighbours, and to about 0.03 electron. In our tests an imbalance of under 0.2 electron followed the gradient poorly.", "Where the asymmetry is near 1, Vzz's sign and axis say little.", "The remaining notes are on the crystal's structure and ground state.", "The magnetic order is undecided, since the lowest states are too close to rank with confidence.", "The electrons with a U may settle in several states, and this is the lowest that a search found in this cell."]}, "run_times": {"this_property": ["r²SCAN+U single point with electric field gradients (22 atoms, 144 k-points, spin-polarised): 36 s on 16 vCPUs (AMD EPYC).", "r²SCAN+U single point (22 atoms, 144 k-points, spin-polarised): 44 s on 16 vCPUs (AMD EPYC).", "Together these used 21 vCPU-minutes."]}}